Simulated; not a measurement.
{"formula": "TlAuI3", "space_group": "C2/m", "property": "Bader charges", "method": {"name": "r²SCAN+rVV10, with Bader's analysis of the density", "program": "our DFT code", "known_error": "In our tests on over 100 crystals, our DFT code's and VASP's mean charges of an element differed by 0.01 e in the median, and by about 0.3 e at most, in perchlorates, where our DFT code's match a calculation with all the electrons."}, "notes": ["Sites are numbered by element in the order of the structure's list, and are given only where an element's atoms differ by 0.05 e or more.", "A Bader charge is not an oxidation state: in a salt it's usually smaller, and in an alloy it also counts how the atoms share the space.", "Our own script averages the atoms' charges, and gives any maximum of the density on a bond between two like atoms of a non-metal or metalloid to those atoms.", "The values leave out spin–orbit coupling."], "caution": "The crystal's structure or ground state is in some doubt; see the notes after the results.", "values": {"mean_charges_e": {"Tl": 0.65, "Au": 0.05, "I": -0.24}, "charges_of_unlike_sites_e": {"Au1": 0.01, "Au2": 0.1, "I1": -0.28, "I2": -0.21}, "mean_basin_volumes_Å3": {"Tl": 33.6, "Au": 24.6, "I": 42.4}}, "structure": {"cell": {"a": 12.472, "b": 7.799, "c": 8.568, "beta": 115.45}, "sites": [["Tl", "4i", 0.2013, 0, 0.7054], ["Au", "2a", 0, 0, 0], ["Au", "2d", 0, 0.5, 0.5], ["I", "4i", 0.2306, 0, 0.1245], ["I", "8j", 0.0525, 0.2603, 0.3207]], "relaxed_in": "r²SCAN+rVV10", "starting_structure": "a calculated one from the Alexandria database"}, "ground_state": {"method": "r²SCAN+rVV10", "program": "our DFT code", "energy_above_hull_meV_per_atom": 13, "magnetic_order": "none"}, "notes_on_the_results": {"notes": ["The remaining notes are on the crystal's structure and ground state.", "The crystal lies 13 meV per atom above another structure of this formula, one built by analogy with a form of KAuI₃, in space group P2_1/c.", "In our tests on compounds of Rh, Ir, Pd, Pt or Au with oxygen or a halogen, so narrow a gap in r²SCAN+rVV10 was typically 45 to 65% narrower than HSE06's, which may itself be too wide."]}, "run_times": {"this_property": ["Our DFT code, r²SCAN+rVV10 single point with Bader charges (10 atoms, 100 k-points): 20 s on 16 vCPUs (Intel Xeon)."]}}